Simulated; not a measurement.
{"formula": "MoP2O8", "space_group": "P2_12_12", "property": "electric field gradients and quadrupole couplings", "method": {"name": "r²SCAN+rVV10", "program": "dft", "known_error": "In our tests on 74 crystals, 83 quadrupole couplings of various elements lay typically 10% from the measured ones, and within 25% four times in five, though small ones can be far off."}, "notes": ["The gradients are for atoms at rest. Vzz is the tensor's principal value of largest size. A coupling is the size of eQVzz/h, for the isotope's tabulated quadrupole moment Q (Stone, IAEA, INDC(NDS)-0833, 2021). A site's number counts its element's sites in the structure's order.", "The remaining notes are on the crystal's structure and ground state.", "In a wide-gap oxide of Ti, V, Nb, Ta, Mo or W, the gap in r²SCAN+rVV10 is typically 0 to 15% below the measured edge of absorption, by our tests."], "values": {"sites": {"Mo": {"Vzz_1e21_V_per_m2": -8.17, "asymmetry": 0.23, "isotope": "95Mo", "quadrupole_coupling_size_MHz": 4.35, "highest_NQR_line_MHz": 1.29}, "P": {"Vzz_1e21_V_per_m2": -6.11, "asymmetry": 0.51}, "O1": {"Vzz_1e21_V_per_m2": 13.8, "asymmetry": 0.32, "Vzz_axis": "at 24° to its shortest bond (to P)", "isotope": "17O", "quadrupole_coupling_size_MHz": 8.54, "highest_NQR_line_MHz": 2.51}, "O2": {"Vzz_1e21_V_per_m2": 14.7, "asymmetry": 0.2, "Vzz_axis": "at 18° to its shortest bond (to P)", "isotope": "17O", "quadrupole_coupling_size_MHz": 9.07, "highest_NQR_line_MHz": 2.7}, "O3": {"Vzz_1e21_V_per_m2": 7.24, "asymmetry": 0.17, "Vzz_axis": "at 89° to its shortest bond (to Mo)", "isotope": "17O", "quadrupole_coupling_size_MHz": 4.48, "highest_NQR_line_MHz": 1.34}, "O4": {"Vzz_1e21_V_per_m2": 8.98, "asymmetry": 0.14, "Vzz_axis": "towards a neighbouring P", "isotope": "17O", "quadrupole_coupling_size_MHz": 5.56, "highest_NQR_line_MHz": 1.66}, "O5": {"Vzz_1e21_V_per_m2": 10.7, "asymmetry": 0.27, "Vzz_axis": "at 12° to its shortest bond (to P)", "isotope": "17O", "quadrupole_coupling_size_MHz": 6.6, "highest_NQR_line_MHz": 1.95}}}, "structure": {"cell": {"a": 4.89, "b": 7.315, "c": 7.616}, "sites": [["Mo", "2a", 0, 0, 0.2112], ["P", "4c", 0.2434, 0.8875, 0.6406], ["O", "2a", 0, 0, 0.7256], ["O", "2b", 0, 0.5, 0.2941], ["O", "4c", 0.2144, 0.8886, 0.0766], ["O", "4c", 0.2214, 0.8792, 0.4466], ["O", "4c", 0.2515, 0.2079, 0.2644]], "relaxed_in": "r²SCAN+rVV10", "starting_structure": "a calculated one from the Alexandria database"}, "ground_state": {"method": "r²SCAN+rVV10", "program": "dft", "energy_above_hull_meV_per_atom": 0, "magnetic_order": "none"}, "notes_on_the_results": {"notes": ["By Löwdin's projections, O1's p orbital along the axis of Vzz holds 1.47 electrons, and the two across it 1.80 each on average; O2's p orbital along the axis of Vzz holds 1.48 electrons, and the two across it 1.81 each on average; O5's p orbital along the axis of Vzz holds 1.52 electrons, and the two across it 1.76 each on average. These counts move charge from anions to cations, so they compare only between sites with like neighbours, and to about 0.03 electron. In our tests such counts followed large changes of a gradient, but not always those of about 10%."]}, "run_times": {"this_property": ["r²SCAN+rVV10 single point with electric field gradients (22 atoms, 144 k-points): 11 s on 16 vCPUs (AMD EPYC).", "r²SCAN+rVV10 single point (22 atoms, 144 k-points): 17 s on 16 vCPUs (AMD EPYC).", "Together these used 7.5 vCPU-minutes."]}}